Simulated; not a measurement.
{"formula": "Co6ZnAl5", "space_group": "Cmmm", "property": "orbital make-up of the electronic states", "method": {"name": "r²SCAN, with Löwdin's projections of the states", "program": "our DFT code", "known_error": "In our tests on 61 crystals, our DFT code and VASP agreed within 0.05 eV on a centre and 1 point on a share nine times in ten, but another choice of orbitals often changes a share by 10 to 60% of itself, and typically moves a centre by 0.1 eV, or by 0.3 for an early metal's d and 0.7 for a metal's p."}, "notes": ["Our DFT code projects the states on free atoms' orbitals, made orthogonal by Löwdin's method, and our own script averages over energy, so counts and shares are approximate.", "A shell's centre is the mean energy of the middle 80% of its filled states, over all its element's atoms, and its marks are the means around their 10% and 90% points. Its count includes its share of the bonds, so a formally empty shell has one too.", "In our tests against measurement (in arXiv:1505.05245 and arXiv:2007.11150), r²SCAN put the d states of Zn and Cd 1.6 to 3.2 eV too high.", "Energies are from the Fermi level, and states are counted down to −12 eV, or −17 for Zn 3d and Al 3p. A shell may have gaps between its marks, so its centre is a mean and needn't be a level. Weight in a distant band can pull a mark far out, and the centre too.", "Densities of states are of both spins, and are converged to about 5%, except beside narrow peaks and in dips. Those at the Fermi level are averaged over about 0.1 eV, so beside a steep edge they take in its tail.", "The rest of the states lies in shells that aren't named, such as most elements' outer s, or in no orbital, as between the atoms. Most metals' empty p shells aren't projected on, so their neighbours' counts and shares take in part of that weight.", "The remaining notes are on the crystal's structure and ground state.", "r²SCAN puts the magnetic metals Cr, Fe and Co too low in energy beside many of their compounds, so one that has been made can seem unstable, most of all where that element is among its competing phases."], "caution": "The crystal's structure or ground state is in some doubt; see the notes after the results.", "structure": {"cell": {"a": 3.997, "b": 11.994, "c": 5.645}, "sites": [["Co", "4k", 0, 0, 0.2529], ["Co", "8n", 0, 0.3322, 0.2507], ["Zn", "2b", 0.5, 0, 0], ["Al", "2c", 0.5, 0, 0.5], ["Al", "4i", 0, 0.1657, 0], ["Al", "4j", 0, 0.1669, 0.5]], "relaxed_in": "r²SCAN", "starting_structure": "a calculated one from the Alexandria database"}, "values": {"filled_shells": {"Co 3d": {"electrons_per_atom": 8.1, "centre_eV": -1.83, "lower_mark_eV": -3.8, "upper_mark_eV": -0.8}, "Zn 3d": {"electrons_per_atom": 9.9, "centre_eV": -7.35, "lower_mark_eV": -7.6, "upper_mark_eV": -6.4}, "Al 3p": {"electrons_per_atom": 2.4, "centre_eV": -4.34, "lower_mark_eV": -8.2, "upper_mark_eV": -1.6}}, "states_at_the_fermi_level_per_eV_per_atom": 0.2, "mean_states_per_eV_per_atom_in_ranges_from_the_fermi_level": {"−1.5 to 0 eV": 1.32, "−0.3 to 0 eV": 0.25, "0 to 0.3 eV": 0.2, "0 to 1.5 eV": 0.46}, "shares_at_the_fermi_level_percent": {"Co 3d": 75, "Al 3p": 15, "Zn 3d": 1, "the rest": 10}, "states_at_the_fermi_level_per_eV_per_atom_of_its_element": {"Co 3d": 0.29, "Zn 3d": 0.012, "Al 3p": 0.068}}, "ground_state": {"method": "r²SCAN", "program": "our DFT code", "energy_above_hull_meV_per_atom": 28, "magnetic_order": "antiferromagnetic", "kind_of_order_is_decided_in_this_method": false}, "notes_on_the_results": {"notes": ["Within 1.5 eV of the Fermi level the density of states, per eV and atom and averaged over about 0.1 eV, is highest (2.85) at −1.40 eV. It stays above half of that from −1.88 to −0.78 eV, which reaches beyond those 1.5 eV. Within 1.5 eV of the Fermi level it is lowest (0.19) at +0.05 eV.", "The remaining notes are on the crystal's structure and ground state.", "The magnetic order is undecided, since the lowest states are too close to rank with confidence. DFT often gives a metal weak moments that the real one lacks, so this one's may not be real."]}, "run_times": {"this_property": ["Our DFT code, r²SCAN single point with density of states (12 atoms, 567 k-points, 3,468-point k-mesh for the density of states, spin-polarised): 3.1 min on 16 vCPUs (AMD EPYC)."]}}